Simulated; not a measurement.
{"formula": "Sr2Pd5Cu2Sb", "space_group": "P4/mbm", "property": "relaxed structure and formation energy", "method": {"name": "r²SCAN", "program": "dft", "known_error": "On alloys and other crystals with few anions or none in our tests, it missed measured formation enthalpies by 0.05 eV per atom and volumes by 1.5% on average. Its competing phases and elements may have used any of our builds. Put on one zero, their energies agreed within 0.13 meV per atom in nine of ten, but about one magnetic run in fifty ended in another state."}, "notes": ["A learned potential took the relaxation's first steps, and DFT finished it. No distortion of lower symmetry was looked for, except any that an order of spins or orbitals brings, so the crystal may be unstable against one.", "The values with spin–orbit coupling rest on a further run, with no atom moved. All the others leave it out.", "The hull is built from a list of measured and predicted phases of these elements, in the same method. Most of those were relaxed by a learned potential and then loosely by DFT, which in a few left the potential's cell as it was.", "In our tests the cohesive energies of 22 transition metals missed by 0.4 eV per atom on average, and a compound carries its elements' errors in proportion.", "The states at the Fermi level are averaged over about 0.1 eV.", "A label such as Pd1 counts that element's sites, in the structure's order.", "The formation energy is relative to fcc Sr (ferromagnetic in r²SCAN, unlike the real metal; the moments lower that metal by about 8 meV per Sr atom), fcc Pd (ferromagnetic in r²SCAN, unlike the real metal; the moments lower that metal by about 10 meV per Pd atom), fcc Cu and rhombohedral Sb.", "Our list of phases has no other structure of this formula, so none was compared."], "structure": {"cell": {"a": 9.825, "c": 3.793}, "sites": [["Sr", "4g", 0.1749, 0.6749, 0], ["Pd", "2c", 0, 0.5, 0.5], ["Pd", "8j", 0.0641, 0.2102, 0.5], ["Cu", "4g", 0.3763, 0.8763, 0], ["Sb", "2a", 0, 0, 0]], "relaxed_in": "r²SCAN", "before_relaxation": {"source": "a calculated one from the Alexandria database", "space_group": "P4/mbm", "cell": {"a": 9.918, "c": 3.841}, "sites": [["Sr", "4g", 0.1749, 0.6749, 0], ["Pd", "2c", 0, 0.5, 0.5], ["Pd", "8j", 0.0637, 0.209, 0.5], ["Cu", "4g", 0.3766, 0.8766, 0], ["Sb", "2a", 0, 0, 0]]}}, "values": {"formation_energy_eV_per_atom": -0.53, "energy_above_hull_meV_per_atom": 47, "cohesive_energy_eV_per_atom": 3.97, "band_gap_eV": 0.0, "states_at_fermi_level_per_eV_per_atom": 0.19, "unenhanced_sommerfeld_coefficient_mJ_per_K2_per_mol_of_atoms": 0.45, "density_g_per_cm3": 8.67, "volume_Å3_per_atom": 18.31, "magnetic_order": "none", "formation_energy_with_spin_orbit_eV_per_atom": -0.524, "band_gap_with_spin_orbit_eV": 0.0, "states_at_fermi_level_with_spin_orbit_per_eV_per_atom": 0.19, "dimensions_of_bonding": 3, "is_polar": false, "nearest_neighbours_Å": {"Pd–Cu": 2.56, "Sr–Cu": 2.8, "Pd–Sb": 2.87}, "neighbours": {"Sr": "3 Cu (1 at 2.80 and 2 at 2.98 Å) and 10 Pd (2 at 3.08, 4 at 3.21 and 4 at 3.22 Å)", "Pd1": "4 Cu at 2.56 Å, 4 Pd at 2.92 Å and 4 Sr at 3.08 Å", "Pd2": "2 Cu at 2.57 Å (95° apart), 2 Sb at 2.87 Å, 4 Pd (1 at 2.92, 2 at 3.05 and 1 at 3.13 Å) and 4 Sr (2 at 3.21 and 2 at 3.22 Å)", "Cu": "6 Pd (2 at 2.56 and 4 at 2.57 Å) and 3 Sr (1 at 2.80 and 2 at 2.98 Å)", "Sb": "8 Pd at 2.87 Å [distorted cube]"}, "shortest_distances_of_other_pairs_Å": {"Cu–Cu": 3.44, "Sr–Sb": 3.63, "Sr–Sr": 3.79, "Sb–Sb": 3.79, "Cu–Sb": 3.89}, "lowest_mixture_of_other_formulas": [{"formula": "Sr3Pd7Cu2", "space_group": "R-3m", "share_of_atoms": 0.417, "formation_energy_eV_per_atom": -0.534, "structure_is_from": "Alexandria"}, {"formula": "SrPd2Sb", "space_group": "Pna2_1", "share_of_atoms": 0.348, "formation_energy_eV_per_atom": -0.852, "structure_is_by_analogy": true}, {"formula": "PdCu3", "space_group": "P4/mmm", "share_of_atoms": 0.174, "formation_energy_eV_per_atom": -0.102, "structure_is_from": "the Materials Project"}, {"formula": "Sr2Pd9Sb3", "space_group": "Cmcm", "share_of_atoms": 0.061, "formation_energy_eV_per_atom": -0.657, "structure_is_by_analogy": true}], "energy_above_that_mixture_meV_per_atom": 47}, "notes_on_the_results": {"notes": ["No lower state came from starting with parallel spins.", "Its electrons could fill whole bands, but these overlap the next by at least 1.45 eV."]}, "run_times": {"relaxation_and_ground_state": ["The learned potential PET-MAD, first guess at the structure, which DFT may not use (20 atoms): 13 s on 4 vCPUs (Intel Xeon).", "r²SCAN single point, 4 runs (20 atoms): from 20 s (90 k-points, light settings) to 38 s (90 k-points, spin-polarised, light settings) on 4 vCPUs (Intel Xeon), summing to 2.0 min.", "r²SCAN single point (20 atoms, 252 k-points): 38 s on 16 vCPUs (Intel Xeon).", "r²SCAN relaxation (20 atoms, 108 k-points, 4 steps): 18 s on 16 vCPUs (Intel Xeon).", "r²SCAN single point with band energies (20 atoms, 112 k-points, bands at 90 k-points): 27 s on 16 vCPUs (Intel Xeon).", "r²SCAN single point with density of states (20 atoms, 72 k-points, 576-point k-mesh for the density of states): 46 s on 16 vCPUs (Intel Xeon).", "r²SCAN+SOC single point with density of states (20 atoms, 72 k-points, 576-point k-mesh for the density of states): 1.8 min on 16 vCPUs (Intel Xeon).", "Together these used 71 vCPU-minutes."]}}